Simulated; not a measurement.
{"formula": "Rb3HfS3", "space_group": "C2/m", "property": "relaxed structure and formation energy", "method": {"name": "r²SCAN+rVV10", "program": "dft"}, "notes": ["A learned potential took the relaxation's first steps, and DFT finished it. No distortion of lower symmetry was looked for, except any that an order of spins or orbitals brings, so the crystal may be unstable against one.", "The values with spin–orbit coupling rest on a further run, with no atom moved. All the others leave it out.", "The hull is built from a list of measured and predicted phases of these elements, in the same method. Most of those were relaxed by a learned potential and then loosely by DFT, which in a few left the potential's cell as it was.", "In our tests the cohesive energies of 22 transition metals missed by 0.4 eV per atom on average, and a compound carries its elements' errors in proportion.", "A label such as Rb1 counts that element's sites, in the structure's order.", "The formation energy is relative to bcc Rb, hcp Hf and orthorhombic S₈.", "Our list of phases has no other structure of this formula, so none was compared."], "caution": "Some of these results are doubtful; see the notes after them.", "values": {"formation_energy_eV_per_atom": -1.496, "energy_above_hull_meV_per_atom": 56, "cohesive_energy_eV_per_atom": 4.13, "band_gap_eV": 0.5, "gap_is_direct": false, "least_direct_gap_eV": 0.72, "density_g_per_cm3": 3.85, "volume_Å3_per_atom": 32.75, "magnetic_order": "none", "formation_energy_with_spin_orbit_eV_per_atom": -1.496, "band_gap_with_spin_orbit_eV": 0.5, "least_direct_gap_with_spin_orbit_eV": 0.72, "dimensions_of_bonding": 3, "is_polar": false, "nearest_neighbours_Å": {"Hf–S": 2.39, "Rb–S": 3.15}, "neighbours": {"Rb1": "6 S (2 at 3.30, 2 at 3.36 and 2 at 3.47 Å)", "Rb2": "6 S (2 at 3.35, 2 at 3.43 and 2 at 3.96 Å) and 2 Hf at 3.91 Å", "Rb3": "5 S (1 at 3.15, 2 at 3.42 and 2 at 3.50 Å) and 1 Rb at 3.48 Å", "Hf": "4 S (2 at 2.39, 1 at 2.46 and 1 at 2.49 Å) [HfS₄, with angles of 94, 108, 110 and 118°]", "S1": "2 Hf at 2.46 and 2.49 Å (86° apart) and 5 Rb (1 at 3.15, 2 at 3.36 and 2 at 3.96 Å)", "S2": "1 Hf at 2.39 Å and 6 Rb at 3.30 to 3.50 Å"}, "shortest_distances_of_other_pairs_Å": {"Hf–Hf": 3.37}, "lowest_mixture_of_other_formulas": [{"formula": "Rb4HfS4", "space_group": "P-43n", "share_of_atoms": 0.857, "formation_energy_eV_per_atom": -1.609, "structure_is_by_analogy": true}, {"formula": "Hf2S", "space_group": "P6_3/mmc", "share_of_atoms": 0.071, "formation_energy_eV_per_atom": -1.199, "structure_is_from": "the Materials Project"}, {"formula": "Rb2S", "space_group": "Fm-3m", "share_of_atoms": 0.071, "formation_energy_eV_per_atom": -1.227, "structure_is_from": "the Materials Project"}], "energy_above_that_mixture_meV_per_atom": 56}, "structure": {"cell": {"a": 8.959, "b": 13.272, "c": 7.886, "beta": 102.1}, "sites": [["Rb", "4g", 0, 0.1722, 0], ["Rb", "4h", 0, 0.2656, 0.5], ["Rb", "4i", 0.3857, 0, 0.1535], ["Hf", "4i", 0.1703, 0, 0.6402], ["S", "4i", 0.0939, 0, 0.3177], ["S", "8j", 0.2063, 0.3531, 0.2227]], "relaxed_in": "r²SCAN+rVV10", "before_relaxation": {"source": "a guess, made by putting other elements into a known structure and scaling its cell", "space_group": "C2/m", "cell": {"a": 9.023, "b": 13.737, "c": 7.923, "beta": 102.39}, "sites": [["Rb", "4g", 0, 0.1736, 0], ["Rb", "4h", 0, 0.2618, 0.5], ["Rb", "4i", 0.3867, 0, 0.1522], ["Hf", "4i", 0.1674, 0, 0.6372], ["S", "4i", 0.0955, 0, 0.311], ["S", "8j", 0.204, 0.3552, 0.2287]]}}, "notes_on_the_results": {"notes": ["With a gap as narrow as this crystal's, r²SCAN+rVV10 can put the wrong valley lowest, as it does in Ge.", "Through its 4 S, Hf shares an edge with 1 Hf. That count leaves out Rb.", "No moments survive from a start with parallel spins.", "The band gap is indirect, from the zone-boundary point k = (0.5, 0.5, 0) to Γ. The least direct gap lies at a point near k = (0.36, 0, 0.05). Here k is in the reciprocal axes of the conventional cell.", "At its size, the gap in r²SCAN+rVV10 is typically 20 to 40% too narrow, by our tests, and can be under half the real one."], "on_the_method": {"known_error": "On compounds with a large volume per atom in our tests, it missed measured formation enthalpies by 0.06 eV per atom and volumes by 1.7% on average. Its competing phases and elements may have used any of our builds. Put on one zero, their energies agreed within 0.13 meV per atom in nine of ten, but about one magnetic run in fifty ended in another state."}}, "run_times": {"relaxation_and_ground_state": ["The learned potential PET-MAD, first guess at the structure, which DFT may not use (14 atoms): 16 s on 4 vCPUs (Intel Xeon).", "r²SCAN+rVV10 single point, 3 runs (14 atoms): from 5 s (96 k-points) to 12 s (3×3×3 k-mesh, spin-polarised) on 16 vCPUs, summing to 23 s.", "r²SCAN+rVV10 single point (14 atoms, 30 k-points): 13 s on 4 vCPUs (Intel Xeon).", "r²SCAN+rVV10 relaxation (14 atoms, 48 k-points, 7 steps): 27 s on 16 vCPUs (Intel Xeon).", "r²SCAN+rVV10 single point with band energies, 3 runs (14 atoms, 60 k-points): from 8 s (bands at 98 k-points) to 21 s (bands at 38 k-points) on 16 vCPUs, summing to 48 s.", "r²SCAN+rVV10+SOC single point with band energies (14 atoms, 30 k-points, bands at 12 k-points): 20 s on 16 vCPUs (Intel Xeon).", "Together these used 33 vCPU-minutes."]}}